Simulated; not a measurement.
{"formula": "Ba2MgBi2", "space_group": "Cmc2_1", "property": "infrared spectrum", "method": {"name": "r²SCAN+rVV10, from the harmonic vibrations at Γ and the Born charges, with the response to a field in r²SCAN", "program": "dft", "known_error": "In our tests of r²SCAN on 200 measured infrared and Raman lines of 41 crystals, half of the frequencies were within 1.6% and nine in ten within 7%, soft ones worst, but no intensity was compared with a measurement."}, "notes": ["By symmetry, the optical modes are 5A2, seen in Raman spectra alone; and 9A1 + 4B1 + 9B2, seen in both Raman and infrared spectra.", "Only a few kinds of bond are examined in naming a mode's motion, so it may also stretch others.", "The lines are at their harmonic, transverse frequencies. Stability away from Γ wasn't calculated. Intensities are areas, averaged over directions and for a mole of the formula as it's written. A relative one has the largest as 100, and is null where symmetry forbids the line. Brackets give the direction of the field that is absorbed. Only the main shares of the kinetic energy are given.", "The remaining notes are on the crystal's structure and ground state.", "The ground state's two gaps alone don't show whether spin–orbit coupling has inverted the bands.", "Without spin–orbit coupling, the gap in r²SCAN+rVV10 of a compound of Pb, Bi or Po can be far wider than the real one, as it is in PbTe and Bi₂Te₃.", "With spin–orbit coupling a gap in r²SCAN+rVV10 is usually too narrow, unless the bands are inverted, so it needn't be nearer the real one than the gap without."], "caution": "Some of these results are doubtful; see the notes after them.", "values": {"infrared_active_lines": 22, "strongest_line_cm-1": 218, "its_intensity_km_per_mol": 190, "total_intensity_km_per_mol": 885, "highest_polar_longitudinal_frequency_cm-1": 229, "lines": [{"frequency_cm-1": 41, "symmetry": "A1 (∥ c)", "relative_intensity": 1, "raman_active": true, "kinetic_energy": "Bi 68%, Ba 31%"}, {"frequency_cm-1": 46, "symmetry": "A2", "relative_intensity": null, "raman_active": true, "kinetic_energy": "Bi 58%, Ba 40%"}, {"frequency_cm-1": 47, "symmetry": "B2 (∥ b)", "relative_intensity": 2, "raman_active": true, "kinetic_energy": "Bi 64%, Ba 34%"}, {"frequency_cm-1": 52, "symmetry": "A1 (∥ c)", "relative_intensity": 0, "raman_active": true, "kinetic_energy": "Bi 70%, Ba 28%"}, {"frequency_cm-1": 56, "symmetry": "B1 (∥ a)", "relative_intensity": 0, "raman_active": true, "kinetic_energy": "Bi 51%, Ba 49%"}, {"frequency_cm-1": 64, "symmetry": "A1 (∥ c)", "relative_intensity": 2, "raman_active": true, "kinetic_energy": "Ba 87%"}, {"frequency_cm-1": 67, "symmetry": "A2", "relative_intensity": null, "raman_active": true, "kinetic_energy": "Bi 73%, Ba 24%"}, {"frequency_cm-1": 68, "symmetry": "B2 (∥ b)", "relative_intensity": 2, "raman_active": true, "kinetic_energy": "Bi 78%, Ba 22%"}, {"frequency_cm-1": 75, "symmetry": "A1 (∥ c)", "relative_intensity": 7, "raman_active": true, "kinetic_energy": "Bi 88%"}, {"frequency_cm-1": 76, "symmetry": "B1 (∥ a)", "relative_intensity": 7, "raman_active": true, "kinetic_energy": "Ba 51%, Bi 46%"}, {"frequency_cm-1": 78, "symmetry": "B2 (∥ b)", "relative_intensity": 25, "raman_active": true, "kinetic_energy": "Bi 58%, Ba 41%"}, {"frequency_cm-1": 79, "symmetry": "B2 (∥ b)", "relative_intensity": 8, "raman_active": true, "kinetic_energy": "Bi 76%, Ba 22%"}, {"frequency_cm-1": 80, "symmetry": "A2", "relative_intensity": null, "raman_active": true, "kinetic_energy": "Bi 51%, Ba 48%"}, {"frequency_cm-1": 81, "symmetry": "A2", "relative_intensity": null, "raman_active": true, "kinetic_energy": "Ba 87%"}, {"frequency_cm-1": 91, "symmetry": "A1 (∥ c)", "relative_intensity": 6, "raman_active": true, "kinetic_energy": "Ba 74%, Bi 25%"}, {"frequency_cm-1": 93, "symmetry": "A1 (∥ c)", "relative_intensity": 2, "raman_active": true, "kinetic_energy": "Ba 69%, Bi 29%"}, {"frequency_cm-1": 94, "symmetry": "B2 (∥ b)", "relative_intensity": 47, "raman_active": true, "kinetic_energy": "Ba 73%, Bi 27%"}, {"frequency_cm-1": 97, "symmetry": "A1 (∥ c)", "relative_intensity": 54, "raman_active": true, "kinetic_energy": "Ba 57%, Bi 41%"}, {"frequency_cm-1": 97, "symmetry": "B2 (∥ b)", "relative_intensity": 2, "raman_active": true, "kinetic_energy": "Ba 80%"}, {"frequency_cm-1": 98, "symmetry": "B1 (∥ a)", "relative_intensity": 78, "raman_active": true, "kinetic_energy": "Ba 60%, Bi 40%"}, {"frequency_cm-1": 107, "symmetry": "B2 (∥ b)", "relative_intensity": 8, "raman_active": true, "kinetic_energy": "Ba 74%, Bi 22%"}, {"frequency_cm-1": 140, "symmetry": "A1 (∥ c)", "relative_intensity": 61, "raman_active": true, "kinetic_energy": "Mg 92%", "motion": "stretches Mg–Bi"}, {"frequency_cm-1": 167, "symmetry": "B2 (∥ b)", "relative_intensity": 5, "raman_active": true, "kinetic_energy": "Mg 85%", "motion": "stretches Mg–Bi"}, {"frequency_cm-1": 212, "symmetry": "B2 (∥ b)", "relative_intensity": 39, "raman_active": true, "kinetic_energy": "Mg 96%", "motion": "stretches Mg–Bi"}, {"frequency_cm-1": 216, "symmetry": "A1 (∥ c)", "relative_intensity": 10, "raman_active": true, "kinetic_energy": "Mg 94%", "motion": "stretches Mg–Bi"}, {"frequency_cm-1": 218, "symmetry": "B1 (∥ a)", "relative_intensity": 100, "raman_active": true, "kinetic_energy": "Mg 93%", "motion": "stretches Mg–Bi"}, {"frequency_cm-1": 219, "symmetry": "A2", "relative_intensity": null, "raman_active": true, "kinetic_energy": "Mg 94%", "motion": "stretches Mg–Bi"}]}, "structure": {"cell": {"a": 4.996, "b": 18.659, "c": 8.538}, "sites": [["Ba", "4a", 0, 0.0325, 0], ["Ba", "4a", 0, 0.205, 0.3254], ["Mg", "4a", 0, 0.4076, 0.148], ["Bi", "4a", 0, 0.1686, 0.7278], ["Bi", "4a", 0, 0.4372, 0.7929]], "relaxed_in": "r²SCAN+rVV10", "starting_structure": "a calculated one from the Open Quantum Materials Database"}, "ground_state": {"method": "r²SCAN+rVV10", "program": "dft", "energy_above_hull_meV_per_atom": 0, "magnetic_order": "none"}, "notes_on_the_results": {"notes": ["The Born charges, as means over directions and each element's atoms, are 2.28 for Ba, 1.72 for Mg and −3.14 for Bi. A line's dipole needn't follow from the mean Born charges, since their principal values run from 1.38 to 3.45 for Ba.", "Spin–orbit coupling may invert the bands, and these values, which leave it out, could then be far off."]}, "run_times": {"this_property": ["r²SCAN+rVV10 finite-difference Γ-point phonons with their ground state (10 atoms, 60 k-points): 62 s on 16 vCPUs (AMD EPYC).", "r²SCAN DFPT permittivity and Born charges with their ground state (10 atoms, 60 k-points, 540-point k-mesh for the density and further k-points of its own for the field's response): 2.7 min on 16 vCPUs (AMD EPYC).", "Together these used 59 vCPU-minutes."]}}